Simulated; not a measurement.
{"formula": "Mg8ZnN6", "space_group": "P6_3/mcm", "property": "effective masses", "method": {"name": "r²SCAN without spin–orbit coupling or phonons, as the bare bands' conductivity masses, averaged over each edge's carriers at 300 K", "program": "The DFT code and BoltzTraP2 26.3.1", "known_error": "In our tests against HSE06 with spin–orbit coupling, r²SCAN's mean masses were 8% off for the electrons of 12 semiconductors and 13% off for the holes of nine, which were mostly too light."}, "notes": ["A carrier's mass is the harmonic mean over directions.", "The distance to the next band is the least at one k-point, among the states within 0.1 eV of the edge.", "Values are capped at 50 mₑ. A heavier mass is only rough, and the interpolation's noise can make it far too light.", "The remaining notes are on the crystal's structure and ground state.", "The gap in r²SCAN is typically 20 to 30% too narrow, by our tests."], "values": {"electron_mass_mₑ": 0.2, "electron_masses_by_direction_mₑ": {"in the ab plane": 0.21, "along c": 0.19}, "electron_density_of_states_mass_mₑ": 0.2, "effective_density_of_conduction_states_at_300_K_per_cm3": 2.2e+18, "conduction_bottom_at": "Γ", "distance_to_the_next_conduction_band_eV": 1.88, "hole_mass_mₑ": 1.9, "hole_masses_by_direction_mₑ": {"in the ab plane": 1.2, "along c": "over 50"}, "hole_density_of_states_mass_mₑ": 5.4, "effective_density_of_valence_states_at_300_K_per_cm3": 3.1e+20, "valence_top_at": "Γ", "distance_to_the_next_valence_band_eV": 0.0}, "structure": {"cell": {"a": 5.941, "c": 12.168}, "sites": [["Mg", "4c", "1/3", "2/3", 0.25], ["Mg", "12k", 0.3288, 0, 0.0796], ["Zn", "2a", 0, 0, 0.25], ["N", "2b", 0, 0, 0], ["N", "4d", "1/3", "2/3", 0], ["N", "6g", 0.3304, 0, 0.25]], "relaxed_in": "r²SCAN", "starting_structure": "a calculated one from the Alexandria database"}, "ground_state": {"method": "r²SCAN", "program": "dft", "energy_above_hull_meV_per_atom": 51, "magnetic_order": "none"}, "notes_on_the_results": {"notes": ["Holes, whose edge lies at Γ: 1.25 mₑ in the ab plane and 94 along c, with a harmonic mean of 1.86. Their density-of-states mass, with all bands and valleys, is 5.38 mₑ. Two bands meet at the edge."]}, "run_times": {"this_property": ["r²SCAN single point with band energies, 5 runs (30 atoms, 32 k-points): from 7 s (bands at 24 k-points) to 26 s (bands at 320 k-points) on 16 vCPUs (AMD EPYC), summing to 73 s.", "r²SCAN single point with band energies, 2 runs (30 atoms, 32 k-points): 13 s (bands at 1 k-point) and 17 s (bands at 13 k-points) on 4 vCPUs (AMD EPYC).", "BoltzTraP2, band interpolation and Boltzmann transport (30 atoms, 5 bands, 117 irreducible k-points): 10 s on 4 vCPUs (Intel Xeon).", "Together these used 22 vCPU-minutes."]}}